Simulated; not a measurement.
{"property": "binding of a point defect to a dislocation", "host": "AlSb", "host_structure": "zinc-blende", "dislocation": "90° Shockley partial", "burgers_vector": "1/6⟨112⟩, 2.52 Å long", "line": "⟨110⟩", "glide_plane": "{111}", "core": "Sb core", "form": "glide set, with the double-period reconstruction", "defect": "Cu in place of Al", "series": ["Substitutes for Al, and its vacancy, at the 90° Shockley partial (Sb core; double period) in AlSb, by defect", "Cu in place of Al at the dislocations of AlSb, by dislocation"], "definition": "The defect's energy in the perfect crystal less that at its best place found at the core, each over the same cell without it, so that a positive value means attraction. The defect is defined by the atoms added and removed, and may take any shape. The main value has the Fermi level 40% of the way up each method's own gap, which is about as near to the middle as the clean cores stay neutral in both r²SCAN and HSE06, and on each side the charge that HSE06 makes stable there, among those found. The cores' own bands keep their filling.", "cell": "A periodic cell of 576 atoms, 17.5 Å long along the line, has two straight dislocations of opposite sign, joined by a ribbon of intrinsic stacking fault. Each lies 21 Å from the nearest other, and the cell was strained to cancel its mean stress, except along the line. The two cores are chemically unlike, and can carry opposite charges, which shifts each one's electrostatic potential. One dislocation takes the defect.", "method": "Plane-wave PAW DFT in our DFT code, at 0 K, with no vibrations or spin–orbit coupling. Every run has a cutoff of 330 eV (the middle of its fade, and below the program's default for many elements), with our DFT code's larger frozen core for Sb, and Gaussian smearing of 0.01 eV. r²SCAN relaxed the structures, at its own lattice. The values in HSE06 and a dielectric-dependent r²SCAN hybrid (9.7% exact exchange, which is 1/ε∞ in r²SCAN) are single points on those. Each supercell's energy follows our DFT code's search for lower electronic states, magnetic ones included. The reference is a perfect supercell of 576 atoms with the same length along the line. Forces are under 0.02 eV/Å, at the k-point (¼, ¼, ¼). Charged cells have Kumagai and Oba's correction, with r²SCAN's static permittivity (a mean of 11.6), and the two cells are aligned by the potential at the atoms farthest from the cores. A charge counts only where our own test finds its carriers bound to the defect, and not spread through the cell or along a core. A carrier that only a hybrid's own relaxation would trap is missed.", "search": "At the core the learned potential PET-MAD made 65 relaxations, from unlike sites and from random leaps. At each charge of the main search another learned potential relaxed 45 starts. DFT relaxed 17 structures: the lowest of those and some sites picked for their strain or bonding, and at other charges its own lowest and some with a bond opened, and some for their likeness to the crystal's best. The perfect crystal was searched likewise, with 8 in DFT.", "known_errors": "This kind of calculation missed its small check against measurements. In Si, r²SCAN binds neutral O 44% and neutral B 90% more strongly than measured, and neutral Au 53% more weakly, though measurements average over sites. A weaker check of sites, mostly against images of nitride alloys, passed with 9 of 10: in eight cases in GaN, AlN and diamond (four from one experiment) r²SCAN puts the solute on the observed side of the core, as its size alone would, and in GaN it picks the dislocation that gathers more Al, but not the one that gathers more Mg. Binding energies in other hosts, and the charge levels, are unchecked. In 15 repeats, a cell with 1.8 times the atoms changed r²SCAN's binding by 0.025 eV (3%) on average, and by up to 0.08 eV (20%) for a charged dopant in GaAs. In 5, a longer line changed it by 0.016 eV (1%) on average. In 29 random cases, two searches from different seeds, one twice as wide and neither with exchanges of atoms, gave main values within 0.05 eV in 25. For a vacancy and an interstitial in SiC they differed by 0.6 and 0.7 eV (19 and 66%). In 6 cases the energy at some charge differed by over 0.1 eV, so the other charges and the levels are less sure. On 67 bindings in 14 semiconductors, r²SCAN in VASP differed by 0.024 eV (2%) on average, and at most by 0.18 eV (43%), for Cu in InP. That leaves out five in which VASP ended in another spin state, and those in which it gave no value. In 58 tests of r²SCAN, PBEsol and RPBE on small cells, these settings gave forces within 0.5% of those at 600 eV with the default cores.", "doubts": ["A charged defect's binding here includes the electrostatic potential of a charged line, which depends on the distance to the other core, and in a real crystal on its screening."], "charge": {"at_the_core": -2, "in_the_perfect_crystal": -2}, "binding_energy_eV": {"r²SCAN": 1.13, "HSE06": 1.14, "dielectric-dependent r²SCAN hybrid": 1.16}, "agreement": "All find attraction. They span 0.03 eV, or 3% of their mean size.", "by_charge": {"+2": {"r²SCAN at the core": "not calculated", "r²SCAN in the perfect crystal": "4 Sb at 2.54–2.58 Å, 0.0 μB, and metastable, as freeing carriers to a band gains 0.09 eV"}, "+1": {"r²SCAN at the core": "not calculated", "r²SCAN in the perfect crystal": "4 Sb at 2.55–2.58 Å, 1.0 μB"}, "0": {"r²SCAN at the core": "leaves holes in a band", "r²SCAN in the perfect crystal": "4 Sb at 2.56–2.57 Å, 0.0 μB"}, "−1": {"r²SCAN at the core": "4 Sb at 2.51–2.55 Å, 1.0 μB, and metastable, as freeing carriers to a band gains 0.39 eV", "r²SCAN in the perfect crystal": "4 Sb at 2.55–2.58 Å, 1.0 μB"}, "−2": {"r²SCAN at the core": "4 Sb at 2.53–2.59 Å, 0.0 μB", "r²SCAN in the perfect crystal": "4 Sb at 2.54–2.55 Å, 0.0 μB", "binding_eV": {"r²SCAN": 1.13, "HSE06": 1.14}}, "−3": {"r²SCAN at the core": "4 Sb at 2.52–2.59 Å, 1.0 μB, but not stable while the clean core is neutral, so the core itself may hold these carriers", "r²SCAN in the perfect crystal": "not calculated"}}, "charge_levels": {"about": "Transitions between the charges that count, in eV above the perfect crystal's valence edge, so with no shallow, hydrogen-like ones. HSE06 has only the charges that r²SCAN makes stable, or nearly so, in or near its gap, at the core or in the crystal. The core's are given only within the window in which the clean core stays neutral, as judged by the clean array's bands and by opening a bond to trap two carriers. Here it's narrowed by a deeper trap, which separate runs found by relaxing a guest's charged form without the guest.", "r²SCAN": {"crystal's_gap": 1.52, "in_the_perfect_crystal": {"+1/0": 0.01, "0/−1": 0.18, "−1/−2": 0.51}, "window": [0.31, 0.63], "at_the_core": "none found", "binding_eV_with_the_Fermi_level_at_the_window's_ends": [0.93, 1.13]}, "HSE06": {"crystal's_gap": 1.79, "in_the_perfect_crystal": {"+1/0": 0.0, "0/−1": 0.2, "−1/−2": 0.56}, "window": [0.31, 0.85], "at_the_core": "none found", "binding_eV_with_the_Fermi_level_at_the_window's_ends": [0.89, 1.14]}}, "structures_in_r²SCAN": {"about": "Of the main states. Atoms are given in Å from the guest, with z along the line, and at the core y normal to {111}. The crystal's nearest neighbours are 2.68 Å apart. A Löwdin charge depends on its basis, and suits only a comparison of the two places.", "clean_core": {"period_ang": 8.74, "in_8.74_ang_of_line": {"rings_of_3_4_5_or_7_atoms": {"5": 4, "7": 8}, "atoms_without_their_four_usual_neighbours": {"Sb bonded to 3 Al and 1 Sb": 4}}, "shortest_and_longest_bonds_ang": {"Al–Sb": [2.61, 2.79], "Sb–Sb": [2.9, 2.9]}, "least_and_greatest_bond_angle_deg": [95, 133]}, "at_the_core": {"ang_from_the_core's_middle": 1.3, "side": "level with its middle", "clean_site's_Voronoi_volume_percent_over_the_crystal's": 2.0, "clean_site's_neighbours": {"Sb": 4}, "electron's_potential_energy_at_the_clean_site_over_the_far_atoms'_eV": -0.51, "nearest_atoms": "4 Sb at 2.53–2.59 Å", "ang_off_its_site": 0.06, "host_atoms_that_moved_over_0.3_bonds": 0, "Lowdin_charge_e": 0.65, "moment_added_to_the_cell_muB": 0.0, "charge_correction_eV": 0.23, "atoms": ["Cu 0.00 0.00 0.00", "Sb -1.38 -1.13 -1.79", "Sb -0.24 -1.10 2.30", "Sb 2.28 -1.05 -0.57", "Sb -0.81 2.43 -0.35", "Al 1.67 3.43 -0.46", "Al 3.59 -0.13 1.52", "Al -0.77 -3.72 1.90", "Sb 3.04 2.53 1.69", "Al 3.38 -0.11 -2.74", "Sb -4.12 -1.20 -0.74", "Al -2.18 3.41 1.73", "Sb 2.35 -1.19 3.63", "Al -1.00 -3.74 -2.44", "Al 2.71 -3.68 -0.49", "Al -1.66 -0.14 4.31", "Al -1.69 -0.13 -4.30", "Sb 0.29 -4.71 -0.33", "Al -2.18 3.40 -2.47", "Sb 3.03 2.56 -2.66", "Sb -0.99 2.49 4.00"]}, "in_the_perfect_crystal": {"nearest_atoms": "4 Sb at 2.54–2.55 Å", "ang_off_its_site": 0.0, "host_atoms_that_moved_over_0.3_bonds": 0, "Lowdin_charge_e": 0.65, "moment_added_to_the_cell_muB": 0.0, "charge_correction_eV": 0.24, "atoms": ["Cu 0.00 0.00 0.00", "Sb 1.20 -0.85 -2.08", "Sb 1.20 -0.85 2.08", "Sb -2.40 -0.85 0.00", "Sb 0.00 2.55 0.00", "Al -2.53 -3.49 0.00", "Al -3.75 -0.03 -2.12", "Al 2.44 3.55 0.00", "Al -1.22 3.55 -2.12", "Al -3.75 -0.03 2.12", "Al 1.27 -3.49 -2.19", "Al 0.05 -0.03 -4.31", "Al -1.22 3.55 2.12", "Al 1.27 -3.49 2.20", "Al 3.71 -0.03 -2.19", "Al 0.05 -0.03 4.31", "Al 3.71 -0.03 2.20"]}}, "run_times": ["r²SCAN relaxation of the host alone in the dipole's cell, with a search for lower electronic states, in our DFT code (576 atoms): 659 s on 32 vCPUs (AMD EPYC).", "a search of a defect's sites and shapes, with the learned potential PET-MAD, 2 runs (576 atoms): 177 to 238 s each on 16 vCPUs (AMD EPYC, Intel Xeon).", "r²SCAN relaxation of the defect in the dipole's cell, with a search for lower electronic states, in our DFT code, 17 runs (576 atoms): 64 to 187 s each on one H100.", "relaxations with a learned potential, and not DFT, 10 runs (576 atoms): 5 to 10 s each on one shared H100.", "HSE06 single point of the defect in the dipole's cell, with a search for lower electronic states, in our DFT code, 3 runs (576 atoms): 90 to 113 s each on one H100.", "HSE06 single point of the host alone in the dipole's cell, with a search for lower electronic states, in our DFT code (576 atoms): 63 s on one H100.", "r²SCAN relaxation of carriers that the clean core traps, in the dipole's cell, with a search for lower electronic states, in our DFT code, 2 runs (576 atoms): 58 to 95 s each on one H100.", "HSE06 single point of carriers that the clean core traps, in the dipole's cell, with a search for lower electronic states, in our DFT code (576 atoms): 68 s on one H100.", "dielectric-dependent r²SCAN hybrid single point of the defect in the dipole's cell, with a search for lower electronic states, in our DFT code (576 atoms): 106 s on one H100.", "dielectric-dependent r²SCAN hybrid single point of the host alone in the dipole's cell, with a search for lower electronic states, in our DFT code (576 atoms): 90 s on one H100.", "r²SCAN relaxation of the host alone in the perfect supercell, with a search for lower electronic states, in our DFT code (576 atoms): 31 s on one H100.", "r²SCAN relaxation of the defect in the perfect supercell, with a search for lower electronic states, in our DFT code, 8 runs (576 atoms): 47 to 242 s each on one H100.", "HSE06 single point of the defect in the perfect supercell, with a search for lower electronic states, in our DFT code, 5 runs (576 atoms): 90 to 972 s each on one H100.", "HSE06 single point of the host alone in the perfect supercell, with a search for lower electronic states, in our DFT code (576 atoms): 67 s on one H100.", "dielectric-dependent r²SCAN hybrid single point of the defect in the perfect supercell, with a search for lower electronic states, in our DFT code (576 atoms): 106 s on one H100.", "dielectric-dependent r²SCAN hybrid single point of the host alone in the perfect supercell, with a search for lower electronic states, in our DFT code (576 atoms): 93 s on one H100."]}